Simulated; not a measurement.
{"material": "amorphous Hf₀.₉Si₀.₁O₂ on Ga₂AsP", "family": "amorphous insulators on silicon, germanium and other cubic channels", "design": {"channel": "Ga2AsP", "host": "Hf", "guest": "Si", "share": 0.1, "nitrogen": 0}, "what": "one periodic stack of amorphous Hf₀.₉Si₀.₁O₂ and Ga₂AsP(001), with two interfaces", "formula": "Ga48Hf36As20O92P20Si4", "method": "A stack is periodic, with two abrupt interfaces on Ga₂AsP(001), and has no native oxide, interlayer, hydrogen or fixed charge. Both of the channel's faces end in Ga. The insulator has just enough extra anions to take the electrons of the faces' cut bonds. The channel is an unstrained, ordered cell of eight atoms, and not a random alloy. The insulator was melted and quenched between the faces by the learned potential PET-MAD, with every mass set to 25 u, under restraints that keep the channel whole, its back bonds free of anions, the anions apart and the film unpolarised. Then r²SCAN relaxed it for up to about eight steps at one k-point, with the channel's inner planes held, and lined up the two sides by the potentials at their atoms. The insulator's edges are medians over 6 cells of the glass alone, which PET-MAD quenched and r²SCAN relaxed. They are from PBE0 with 1/ε∞ of exact exchange, in one snapshot of PET-MAD's zero-point and 300 K vibrations. The channel's edges are HSE06's at r²SCAN's lattice, with the valence edge raised as spin–orbit coupling raises r²SCAN's. The code is our DFT code, but for the channel's lattice and spin–orbit shift and the glass's ε∞, which are VASP's.", "check_against_measurements": {"summary": "This method failed its check, against internal photoemission from one group on 12 channels and photoemission from seven groups on silicon. Between channels, a change in the insulator's conduction edge over the channel's valence edge was 0.68 eV off (root mean square), where 0.5 was allowed and predicting no change gives 0.70. A change of insulator was 0.69 eV off for electrons, against 0.64, and 0.87 for holes, against 0.92. Without silica, both were about twice as far off as predicting no change. Against internal photoemission, the conduction edges of insulators other than silica lay 0.5 eV too low on silicon, on average, and 0.5 eV too high on germanium. Barriers for holes were 0.7 eV too high on average, and Al₂O₃'s and HfO₂'s on silicon 0.9 to 2.3 eV too high. Nine of the alloy channels weren't compared, SiGe among them. The channel's gap, which the barrier for electrons subtracts, is unchecked, as are the density, the permittivity and the bonds.", "properties": {}}, "caveats": ["The potential feels no long-range field, and it sets where the ions near the interface end up, and so the interface's dipole. Melting eight pairs again in r²SCAN moved their mean barriers by up to 0.7 eV, and the standard errors leave that out.", "A stack has a gap if r²SCAN gives it over 0.3 eV at its one k-point. The others are averaged in, and the mean is unsound if they are the majority.", "By our own rule, a cell is partly crystallised if its cations' strongest Bragg peak is over half a perfect crystal's. Glassy ones have 0.15 to 0.4 of it, and some lie between.", "The hybrid's gaps of these glasses can miss those of real films by about 2 eV either way. Silica's is 9.9 eV against a measured 8.9 (Afanas'ev and Stesmans, 2000)."], "this_stack": {"electron_barrier_ev": 1.868, "hole_barrier_ev": 2.796, "r2scan_gap_at_one_k_point_ev": 1.563}, "mean_of_all_stacks": {"electron_barrier_ev": 1.843, "hole_barrier_ev": 2.821, "percent_with_a_gap": 100.0}, "partly_crystallised": false, "strongest_bragg_peak_of_the_cations": 0.218, "mean_atom_of_the_channel_faces": {"bonds_to_insulator_anions": 1.875, "bonds_to_insulator_cations": 0.062, "bonds_along_the_face": 0.0, "share_with_under_four_bonds": 0.125}, "largest_force_left_ev_angstrom": 0.429, "quench_ps": 13.8, "structure_from_learned_potential": {"lattice_angstrom": [[11.115, 0.0, 0.0], [0.0, 11.115, 0.0], [0.0, 0.0, 31.247]], "sites_fractional": [["Ga", 0.9809, 0.9887, 0.4467], ["Ga", 0.2603, 0.2899, 0.4495], ["Ga", 0.9709, 0.4481, 0.4555], ["Ga", 0.2503, 0.7731, 0.4302], ["Ga", 0.5361, 0.0278, 0.4578], ["Ga", 0.7498, 0.2631, 0.4376], ["Ga", 0.4881, 0.4918, 0.4594], ["Ga", 0.7878, 0.7914, 0.4344], ["P", 0.1164, 0.374, 0.4018], ["As", 0.3786, 0.13, 0.4106], ["P", 0.1095, 0.8836, 0.3961], ["As", 0.3809, 0.6217, 0.4025], ["P", 0.6126, 0.3871, 0.4011], ["As", 0.8743, 0.1249, 0.3984], ["P", 0.6222, 0.887, 0.4038], ["As", 0.8796, 0.6135, 0.4058], ["Ga", 0.0061, 0.2483, 0.3556], ["Ga", 0.2489, 0.008, 0.358], ["Ga", 0.9994, 0.7422, 0.3556], ["Ga", 0.243, 0.4994, 0.3576], ["Ga", 0.501, 0.2503, 0.3586], ["Ga", 0.7445, 0.0027, 0.3553], ["Ga", 0.5056, 0.7518, 0.3572], ["Ga", 0.7429, 0.503, 0.3575], ["P", 0.125, 0.125, 0.3113], ["As", 0.375, 0.375, 0.3113], ["P", 0.125, 0.625, 0.3113], ["As", 0.375, 0.875, 0.3113], ["P", 0.625, 0.125, 0.3113], ["As", 0.875, 0.375, 0.3113], ["P", 0.625, 0.625, 0.3113], ["As", 0.875, 0.875, 0.3113], ["Ga", 0.0044, 0.0, 0.2668], ["Ga", 0.2456, 0.25, 0.2668], ["Ga", 0.0044, 0.5, 0.2668], ["Ga", 0.2456, 0.75, 0.2668], ["Ga", 0.5044, 0.0, 0.2668], ["Ga", 0.7456, 0.25, 0.2668], ["Ga", 0.5044, 0.5, 0.2668], ["Ga", 0.7456, 0.75, 0.2668], ["P", 0.125, 0.375, 0.2223], ["As", 0.375, 0.125, 0.2223], ["P", 0.125, 0.875, 0.2223], ["As", 0.375, 0.625, 0.2223], ["P", 0.625, 0.375, 0.2223], ["As", 0.875, 0.125, 0.2223], ["P", 0.625, 0.875, 0.2223], ["As", 0.875, 0.625, 0.2223], ["Ga", 0.0044, 0.25, 0.1779], ["Ga", 0.2456, 0.0, 0.1779], ["Ga", 0.0044, 0.75, 0.1779], ["Ga", 0.2456, 0.5, 0.1779], ["Ga", 0.5044, 0.25, 0.1779], ["Ga", 0.7456, 0.0, 0.1779], ["Ga", 0.5044, 0.75, 0.1779], ["Ga", 0.7456, 0.5, 0.1779], ["P", 0.125, 0.125, 0.1334], ["As", 0.375, 0.375, 0.1334], ["P", 0.125, 0.625, 0.1334], ["As", 0.375, 0.875, 0.1334], ["P", 0.625, 0.125, 0.1334], ["As", 0.875, 0.375, 0.1334], ["P", 0.625, 0.625, 0.1334], ["As", 0.875, 0.875, 0.1334], ["Ga", 0.0066, 0.9945, 0.0893], ["Ga", 0.2551, 0.2436, 0.0922], ["Ga", 0.0029, 0.5033, 0.0916], ["Ga", 0.2542, 0.7428, 0.088], ["Ga", 0.5168, 0.9932, 0.0904], ["Ga", 0.7488, 0.2404, 0.0868], ["Ga", 0.5074, 0.4986, 0.0872], ["Ga", 0.7477, 0.7442, 0.089], ["P", 0.1351, 0.3796, 0.0547], ["As", 0.3831, 0.116, 0.0485], ["P", 0.1354, 0.8769, 0.0456], ["As", 0.3724, 0.6097, 0.0408], ["P", 0.6376, 0.3735, 0.0394], ["As", 0.873, 0.1023, 0.0413], ["P", 0.6358, 0.8711, 0.0447], ["As", 0.8794, 0.6205, 0.0431], ["Ga", 0.0231, 0.2425, 0.0187], ["Ga", 0.2347, 0.0226, 0.0025], ["Ga", 0.0277, 0.7395, 0.0039], ["Ga", 0.2135, 0.4971, 0.9991], ["Ga", 0.4856, 0.2625, 0.007], ["Ga", 0.7934, 0.9319, 0.9935], ["Ga", 0.4884, 0.7626, 0.0059], ["Ga", 0.7982, 0.4642, 0.9966], ["Hf", 0.7004, 0.2369, 0.6979], ["Hf", 0.7049, 0.936, 0.7188], ["Hf", 0.3116, 0.8669, 0.9208], ["O", 0.7926, 0.2564, 0.6404], ["O", 0.3029, 0.0979, 0.7104], ["O", 0.4604, 0.1957, 0.5358], ["O", 0.4565, 0.6439, 0.6069], ["O", 0.0756, 0.2502, 0.9021], ["O", 0.2678, 0.6419, 0.5355], ["O", 0.7095, 0.9423, 0.9406], ["O", 0.9315, 0.207, 0.8043], ["O", 0.7003, 0.1277, 0.5665], ["O", 0.9909, 0.0916, 0.7292], ["Hf", 0.9817, 0.2276, 0.6151], ["Hf", 0.7595, 0.4325, 0.6214], ["Hf", 0.4024, 0.9792, 0.7368], ["Hf", 0.0317, 0.5578, 0.6289], ["O", 0.572, 0.5469, 0.7408], ["O", 0.6272, 0.6954, 0.663], ["O", 0.1467, 0.1729, 0.9878], ["Si", 0.897, 0.1753, 0.7562], ["O", 0.122, 0.623, 0.9767], ["Hf", 0.8131, 0.7719, 0.8024], ["O", 0.8713, 0.3046, 0.73], ["Hf", 0.9737, 0.8134, 0.9032], ["O", 0.811, 0.7255, 0.9079], ["O", 0.0705, 0.4243, 0.7864], ["O", 0.4889, 0.9508, 0.5075], ["Hf", 0.32, 0.5288, 0.6203], ["O", 0.0569, 0.4805, 0.6854], ["O", 0.2167, 0.4299, 0.9442], ["O", 0.6453, 0.1593, 0.4718], ["O", 0.6226, 0.8776, 0.6125], ["O", 0.1547, 0.6661, 0.7635], ["Hf", 0.0652, 0.2998, 0.8365], ["Hf", 0.219, 0.4731, 0.5261], ["Si", 0.0061, 0.9475, 0.7379], ["O", 0.0703, 0.0772, 0.4823], ["O", 0.228, 0.0721, 0.5451], ["O", 0.1602, 0.4787, 0.5911], ["O", 0.6024, 0.706, 0.969], ["Hf", 0.4481, 0.4185, 0.7197], ["O", 0.4107, 0.5902, 0.8003], ["O", 0.8092, 0.8607, 0.6718], ["O", 0.1931, 0.649, 0.6499], ["O", 0.1341, 0.2109, 0.6437], ["Hf", 0.7395, 0.0265, 0.6139], ["O", 0.1903, 0.4449, 0.856], ["O", 0.3222, 0.8782, 0.6747], ["O", 0.1422, 0.9568, 0.621], ["O", 0.9286, 0.8438, 0.9712], ["Hf", 0.3874, 0.7668, 0.5233], ["Si", 0.1233, 0.1498, 0.5218], ["O", 0.314, 0.4065, 0.7593], ["O", 0.8367, 0.5827, 0.6543], ["O", 0.9134, 0.0654, 0.6345], ["O", 0.2362, 0.67, 0.8452], ["O", 0.1456, 0.7916, 0.9185], ["O", 0.5768, 0.9946, 0.7661], ["O", 0.9351, 0.9784, 0.8887], ["O", 0.2371, 0.9369, 0.8537], ["O", 0.3762, 0.858, 0.9794], ["Hf", 0.4386, 0.6775, 0.8558], ["O", 0.8402, 0.8893, 0.5895], ["O", 0.9301, 0.3523, 0.9872], ["O", 0.5821, 0.4196, 0.503], ["O", 0.3794, 0.418, 0.6627], ["O", 0.6867, 0.4268, 0.6822], ["O", 0.4795, 0.8606, 0.8882], ["Hf", 0.7693, 0.0408, 0.8911], ["Hf", 0.2271, 0.745, 0.7038], ["O", 0.4006, 0.2725, 0.9599], ["O", 0.9346, 0.4106, 0.6058], ["O", 0.913, 0.3918, 0.8666], ["Hf", 0.2495, 0.0733, 0.6501], ["O", 0.8668, 0.5983, 0.7441], ["O", 0.386, 0.449, 0.567], ["O", 0.4007, 0.0785, 0.6188], ["O", 0.7926, 0.4627, 0.9369], ["O", 0.9868, 0.7883, 0.8332], ["O", 0.188, 0.2749, 0.5044], ["O", 0.8017, 0.183, 0.9259], ["O", 0.3837, 0.0458, 0.8048], ["O", 0.9666, 0.7214, 0.6146], ["O", 0.662, 0.0679, 0.6738], ["O", 0.1701, 0.1641, 0.8196], ["O", 0.0218, 0.1878, 0.5567], ["Hf", 0.7179, 0.6005, 0.7064], ["O", 0.5272, 0.8664, 0.7048], ["Hf", 0.8372, 0.5565, 0.8818], ["O", 0.684, 0.7568, 0.7519], ["O", 0.056, 0.8666, 0.6978], ["Hf", 0.5488, 0.5247, 0.5557], ["Hf", 0.7656, 0.7395, 0.6184], ["O", 0.6274, 0.0975, 0.8595], ["Hf", 0.4914, 0.7091, 0.7541], ["O", 0.7204, 0.8801, 0.8437], ["Hf", 0.6197, 0.2481, 0.5294], ["Hf", 0.3953, 0.0414, 0.5566], ["Hf", 0.9864, 0.8956, 0.634], ["Hf", 0.183, 0.5837, 0.9068], ["O", 0.5933, 0.6292, 0.8802], ["O", 0.5425, 0.2695, 0.7231], ["O", 0.7662, 0.1157, 0.7446], ["O", 0.289, 0.8392, 0.4794], ["Hf", 0.9691, 0.4594, 0.7367], ["O", 0.2595, 0.0309, 0.944], ["O", 0.3936, 0.8587, 0.5793], ["O", 0.8477, 0.3514, 0.4728], ["O", 0.5078, 0.638, 0.5055], ["O", 0.6333, 0.3721, 0.5811], ["O", 0.3366, 0.4277, 0.4742], ["Si", 0.2737, 0.0787, 0.8384], ["Hf", 0.9137, 0.3113, 0.9244], ["Hf", 0.5465, 0.9712, 0.8278], ["O", 0.8746, 0.8985, 0.7559], ["O", 0.8767, 0.8798, 0.4694], ["Hf", 0.4763, 0.806, 0.6382], ["O", 0.3465, 0.672, 0.9142], ["O", 0.0045, 0.6106, 0.8955], ["Hf", 0.2483, 0.2224, 0.9318], ["O", 0.3225, 0.8291, 0.7597], ["O", 0.1074, 0.9386, 0.7736], ["O", 0.7043, 0.595, 0.5837], ["O", 0.3238, 0.1539, 0.8792], ["O", 0.0673, 0.5041, 0.4974], ["Hf", 0.1581, 0.8081, 0.8108], ["O", 0.7924, 0.6119, 0.8252], ["Hf", 0.6385, 0.7741, 0.915], ["O", 0.5051, 0.7935, 0.8122], ["O", 0.376, 0.6452, 0.7079], ["Hf", 0.2339, 0.5224, 0.7973]]}, "structure_after_r2scan": {"lattice_angstrom": [[11.115, 0.0, 0.0], [0.0, 11.115, 0.0], [0.0, 0.0, 31.247]], "sites_fractional": [["Ga", 0.9895, 0.9861, 0.4471], ["Ga", 0.2517, 0.2943, 0.4466], ["Ga", 0.9674, 0.4589, 0.4506], ["Ga", 0.2592, 0.7551, 0.4444], ["Ga", 0.5306, 0.0434, 0.4558], ["Ga", 0.7562, 0.262, 0.436], ["Ga", 0.4846, 0.4766, 0.4446], ["Ga", 0.7825, 0.7978, 0.4351], ["P", 0.1115, 0.3782, 0.3985], ["As", 0.3731, 0.1363, 0.4092], ["P", 0.1195, 0.8671, 0.4026], ["As", 0.3812, 0.6248, 0.4001], ["P", 0.6176, 0.376, 0.396], ["As", 0.8799, 0.1213, 0.3985], ["P", 0.6201, 0.8942, 0.4038], ["As", 0.8711, 0.62, 0.4045], ["Ga", 0.0051, 0.2473, 0.3547], ["Ga", 0.2464, 0.0005, 0.3608], ["Ga", 0.0019, 0.7444, 0.3572], ["Ga", 0.2428, 0.5007, 0.3567], ["Ga", 0.4979, 0.2448, 0.3562], ["Ga", 0.7456, 0.0033, 0.3555], ["Ga", 0.5075, 0.7563, 0.3575], ["Ga", 0.7433, 0.5044, 0.356], ["P", 0.125, 0.125, 0.3113], ["As", 0.375, 0.375, 0.3113], ["P", 0.125, 0.625, 0.3113], ["As", 0.375, 0.875, 0.3113], ["P", 0.625, 0.125, 0.3113], ["As", 0.875, 0.375, 0.3113], ["P", 0.625, 0.625, 0.3113], ["As", 0.875, 0.875, 0.3113], ["Ga", 0.0044, 0.0, 0.2668], ["Ga", 0.2456, 0.25, 0.2668], ["Ga", 0.0044, 0.5, 0.2668], ["Ga", 0.2456, 0.75, 0.2668], ["Ga", 0.5044, 0.0, 0.2668], ["Ga", 0.7456, 0.25, 0.2668], ["Ga", 0.5044, 0.5, 0.2668], ["Ga", 0.7456, 0.75, 0.2668], ["P", 0.125, 0.375, 0.2223], ["As", 0.375, 0.125, 0.2223], ["P", 0.125, 0.875, 0.2223], ["As", 0.375, 0.625, 0.2223], ["P", 0.625, 0.375, 0.2223], ["As", 0.875, 0.125, 0.2223], ["P", 0.625, 0.875, 0.2223], ["As", 0.875, 0.625, 0.2223], ["Ga", 0.0044, 0.25, 0.1779], ["Ga", 0.2456, 0.0, 0.1779], ["Ga", 0.0044, 0.75, 0.1779], ["Ga", 0.2456, 0.5, 0.1779], ["Ga", 0.5044, 0.25, 0.1779], ["Ga", 0.7456, 0.0, 0.1779], ["Ga", 0.5044, 0.75, 0.1779], ["Ga", 0.7456, 0.5, 0.1779], ["P", 0.125, 0.125, 0.1334], ["As", 0.375, 0.375, 0.1334], ["P", 0.125, 0.625, 0.1334], ["As", 0.375, 0.875, 0.1334], ["P", 0.625, 0.125, 0.1334], ["As", 0.875, 0.375, 0.1334], ["P", 0.625, 0.625, 0.1334], ["As", 0.875, 0.875, 0.1334], ["Ga", 0.005, 0.9962, 0.0886], ["Ga", 0.2524, 0.2464, 0.0913], ["Ga", 0.0027, 0.5039, 0.0906], ["Ga", 0.2518, 0.7452, 0.0874], ["Ga", 0.5138, 0.9956, 0.0894], ["Ga", 0.7462, 0.2422, 0.0862], ["Ga", 0.5057, 0.4999, 0.0866], ["Ga", 0.7471, 0.7447, 0.0883], ["P", 0.1334, 0.3817, 0.0515], ["As", 0.3786, 0.1184, 0.0463], ["P", 0.1342, 0.8805, 0.0434], ["As", 0.3675, 0.6102, 0.0394], ["P", 0.6356, 0.3762, 0.0376], ["As", 0.8694, 0.1033, 0.0398], ["P", 0.6326, 0.8705, 0.0433], ["As", 0.8785, 0.6213, 0.0412], ["Ga", 0.0151, 0.247, 0.0161], ["Ga", 0.2258, 0.033, 0.9996], ["Ga", 0.0245, 0.743, 0.0019], ["Ga", 0.2081, 0.5026, 0.9946], ["Ga", 0.4796, 0.2681, 0.0053], ["Ga", 0.7881, 0.9337, 0.9916], ["Ga", 0.4881, 0.7589, 0.004], ["Ga", 0.7936, 0.4687, 0.9929], ["Hf", 0.7023, 0.2602, 0.6901], ["Hf", 0.7008, 0.9607, 0.7141], ["Hf", 0.3107, 0.8734, 0.9183], ["O", 0.777, 0.2794, 0.6293], ["O", 0.2996, 0.1341, 0.71], ["O", 0.4364, 0.2408, 0.5236], ["O", 0.4457, 0.68, 0.6002], ["O", 0.0746, 0.2646, 0.8963], ["O", 0.2723, 0.6833, 0.5041], ["O", 0.703, 0.9466, 0.9384], ["O", 0.9332, 0.2319, 0.7954], ["O", 0.6223, 0.1452, 0.5662], ["O", 0.9911, 0.1052, 0.7225], ["Hf", 0.9752, 0.2535, 0.6109], ["Hf", 0.7555, 0.4619, 0.6141], ["Hf", 0.3986, 0.0106, 0.734], ["Hf", 0.0255, 0.5929, 0.6222], ["O", 0.557, 0.5699, 0.7298], ["O", 0.6217, 0.721, 0.6581], ["O", 0.1351, 0.1769, 0.9827], ["Si", 0.8995, 0.1957, 0.7478], ["O", 0.1183, 0.6306, 0.9717], ["Hf", 0.808, 0.7861, 0.7975], ["O", 0.8785, 0.3218, 0.719], ["Hf", 0.9669, 0.8197, 0.9019], ["O", 0.802, 0.7345, 0.903], ["O", 0.0705, 0.4429, 0.7795], ["O", 0.4969, 0.987, 0.5099], ["Hf", 0.314, 0.5661, 0.616], ["O", 0.0517, 0.5102, 0.6783], ["O", 0.2093, 0.4383, 0.939], ["O", 0.6419, 0.1766, 0.4706], ["O", 0.612, 0.9048, 0.6106], ["O", 0.1556, 0.6857, 0.756], ["Hf", 0.0638, 0.3199, 0.8312], ["Hf", 0.2224, 0.508, 0.5159], ["Si", 0.0001, 0.9608, 0.7312], ["O", 0.0722, 0.0842, 0.482], ["O", 0.2401, 0.0952, 0.541], ["O", 0.1568, 0.5346, 0.5805], ["O", 0.6002, 0.7018, 0.9656], ["Hf", 0.4471, 0.4316, 0.7115], ["O", 0.4058, 0.6141, 0.7916], ["O", 0.805, 0.8891, 0.6663], ["O", 0.1833, 0.6825, 0.6455], ["O", 0.1212, 0.2453, 0.6432], ["Hf", 0.7197, 0.0557, 0.6079], ["O", 0.1875, 0.4624, 0.8496], ["O", 0.31, 0.9237, 0.6717], ["O", 0.1302, 0.9966, 0.6176], ["O", 0.924, 0.8462, 0.9681], ["Hf", 0.4043, 0.8221, 0.5197], ["Si", 0.127, 0.1654, 0.5195], ["O", 0.3104, 0.4334, 0.7497], ["O", 0.8317, 0.6127, 0.6481], ["O", 0.898, 0.0948, 0.6278], ["O", 0.2322, 0.6866, 0.8382], ["O", 0.1428, 0.8, 0.9129], ["O", 0.5768, 0.0195, 0.7628], ["O", 0.9283, 0.9815, 0.8846], ["O", 0.2271, 0.9543, 0.8479], ["O", 0.3813, 0.8539, 0.9742], ["Hf", 0.4356, 0.6938, 0.8486], ["O", 0.8241, 0.9225, 0.5825], ["O", 0.9253, 0.357, 0.9835], ["O", 0.5691, 0.4593, 0.4953], ["O", 0.3804, 0.4477, 0.6545], ["O", 0.6864, 0.4496, 0.6752], ["O", 0.4742, 0.8693, 0.8833], ["Hf", 0.7635, 0.0462, 0.8891], ["Hf", 0.2183, 0.7826, 0.6995], ["O", 0.3913, 0.283, 0.959], ["O", 0.9318, 0.4379, 0.6006], ["O", 0.9095, 0.4031, 0.8615], ["Hf", 0.2398, 0.1086, 0.6499], ["O", 0.862, 0.6149, 0.7385], ["O", 0.3762, 0.4986, 0.5586], ["O", 0.3859, 0.1382, 0.6186], ["O", 0.7926, 0.4728, 0.9327], ["O", 0.9794, 0.803, 0.8271], ["O", 0.1781, 0.2937, 0.5], ["O", 0.8064, 0.191, 0.9204], ["O", 0.3804, 0.0633, 0.8017], ["O", 0.9567, 0.7537, 0.6062], ["O", 0.6572, 0.0922, 0.6686], ["O", 0.1676, 0.1817, 0.8142], ["O", 0.0251, 0.2041, 0.5546], ["Hf", 0.7134, 0.6235, 0.7001], ["O", 0.5234, 0.9005, 0.7], ["Hf", 0.831, 0.5663, 0.8766], ["O", 0.6786, 0.7763, 0.7452], ["O", 0.0439, 0.8837, 0.6893], ["Hf", 0.5458, 0.5671, 0.5486], ["Hf", 0.7559, 0.7711, 0.6129], ["O", 0.6237, 0.1087, 0.8578], ["Hf", 0.4855, 0.7354, 0.746], ["O", 0.7172, 0.8957, 0.8379], ["Hf", 0.599, 0.2818, 0.5234], ["Hf", 0.4091, 0.0894, 0.5584], ["Hf", 0.9751, 0.928, 0.6267], ["Hf", 0.1784, 0.5951, 0.9021], ["O", 0.5872, 0.6418, 0.8741], ["O", 0.544, 0.2858, 0.7156], ["O", 0.7677, 0.1381, 0.7372], ["O", 0.3518, 0.8785, 0.4629], ["Hf", 0.9692, 0.4803, 0.7299], ["O", 0.2602, 0.0375, 0.9415], ["O", 0.389, 0.9031, 0.5791], ["O", 0.8471, 0.361, 0.4694], ["O", 0.5373, 0.7116, 0.5124], ["O", 0.6309, 0.406, 0.5719], ["O", 0.3313, 0.4348, 0.4656], ["Si", 0.268, 0.095, 0.8347], ["Hf", 0.9137, 0.3226, 0.9201], ["Hf", 0.5453, 0.9863, 0.8238], ["O", 0.8706, 0.9157, 0.7509], ["O", 0.8767, 0.8844, 0.4685], ["Hf", 0.4634, 0.8327, 0.6374], ["O", 0.3424, 0.6787, 0.907], ["O", 0.9986, 0.624, 0.8888], ["Hf", 0.2418, 0.2319, 0.9293], ["O", 0.3265, 0.8501, 0.7531], ["O", 0.1109, 0.9415, 0.7627], ["O", 0.7016, 0.6233, 0.579], ["O", 0.3168, 0.1669, 0.8762], ["O", 0.0668, 0.5264, 0.4892], ["Hf", 0.1484, 0.8253, 0.808], ["O", 0.7879, 0.6261, 0.8201], ["Hf", 0.6298, 0.7789, 0.913], ["O", 0.5055, 0.811, 0.8057], ["O", 0.381, 0.7017, 0.6902], ["Hf", 0.2304, 0.5428, 0.7903]]}, "definitions": "The barrier for holes is the channel's valence edge less the insulator's, and that for electrons is the insulator's conduction edge less the channel's. By our own rule, the glass's valence edge passes over one filled level for every 20 anions, which in oxides usually puts it 0.2 to 0.7 eV under the highest, and with nitrogen can put it further. Its conduction edge passes over up to as many empty levels that are spread over fewer than ten atoms.", "run_times": ["r²SCAN and HSE06 on the channel's crystal in our DFT code (8 atoms): 49 s on 16 vCPUs (AMD EPYC).", "melt, quench and vibrations of the glass with PET-MAD, 6 runs (99 atoms): 1,576 to 2,757 s each on 4 vCPUs (AMD EPYC).", "r²SCAN relaxation of the glass in our DFT code, 6 runs (99 atoms): 158 to 299 s each on 16 vCPUs (AMD EPYC, Intel Xeon).", "levels of the glass in our DFT code, once with HSE06 and twice with dielectric-dependent PBE0, 6 runs (99 atoms): 419 to 753 s each on 16 vCPUs (AMD EPYC, Intel Xeon).", "melt and quench of the insulator on the channel with PET-MAD, 10 runs (220 atoms): 624 to 1,496 s each on 16 vCPUs (AMD EPYC, Intel Xeon).", "r²SCAN relaxation of the stack in our DFT code, 10 runs (220 atoms): 265 to 751 s each on 16 vCPUs (AMD EPYC, Intel Xeon)."]}